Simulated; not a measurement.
{"formula": "BiAsO4", "space_group": "I4_1/a", "property": "infrared spectrum", "method": {"name": "r²SCAN, from the harmonic vibrations at Γ and the Born charges", "program": "dft", "known_error": "In our tests of r²SCAN on 200 measured infrared and Raman lines of 41 crystals, half of the frequencies were within 1.6% and nine in ten within 7%, soft ones worst, but no intensity was compared with a measurement."}, "notes": ["By symmetry, the optical modes are 3Ag + 5Bg + 5Eg, seen in Raman spectra alone; 4Au + 4Eu, seen in infrared spectra alone; and 3Bu, seen in neither.", "Only a few kinds of bond are examined in naming a mode's motion, so it may also stretch others.", "The lines are at their harmonic, transverse frequencies. Stability away from Γ wasn't calculated. Intensities are areas, averaged over directions and for a mole of the formula as it's written. A relative one has the largest as 100, and is null where symmetry forbids the line. Brackets give the direction of the field that is absorbed. Only the main shares of the kinetic energy are given.", "The values leave out spin–orbit coupling.", "The remaining notes are on the crystal's structure and ground state.", "With spin–orbit coupling a gap in r²SCAN is usually too narrow, so it needn't be nearer the real one than the gap without."], "values": {"infrared_active_lines": 8, "strongest_line_cm-1": 743, "its_intensity_km_per_mol": 2320, "total_intensity_km_per_mol": 5907, "highest_polar_longitudinal_frequency_cm-1": 861, "lines": [{"frequency_cm-1": 77, "symmetry": "Eg", "relative_intensity": null, "raman_active": true, "kinetic_energy": "Bi 95%"}, {"frequency_cm-1": 79, "symmetry": "Au (∥ c)", "relative_intensity": 14, "raman_active": false, "kinetic_energy": "Bi 40%, As 34%, O 26%", "motion": "shifts AsO₄ groups"}, {"frequency_cm-1": 103, "symmetry": "Bg", "relative_intensity": null, "raman_active": true, "kinetic_energy": "Bi 92%"}, {"frequency_cm-1": 121, "symmetry": "Eu (⊥ c)", "relative_intensity": 31, "raman_active": false, "kinetic_energy": "O 53%, Bi 32%, As 15%"}, {"frequency_cm-1": 157, "symmetry": "Bg", "relative_intensity": null, "raman_active": true, "kinetic_energy": "As 59%, O 34%", "motion": "shifts AsO₄ groups"}, {"frequency_cm-1": 162, "symmetry": "Eg", "relative_intensity": null, "raman_active": true, "kinetic_energy": "O 65%, As 32%", "motion": "shifts AsO₄ groups"}, {"frequency_cm-1": 183, "symmetry": "Eu (⊥ c)", "relative_intensity": 12, "raman_active": false, "kinetic_energy": "O 83%", "motion": "turns AsO₄ groups"}, {"frequency_cm-1": 226, "symmetry": "Ag", "relative_intensity": null, "raman_active": true, "kinetic_energy": "O 100%", "motion": "turns AsO₄ groups"}, {"frequency_cm-1": 259, "symmetry": "Bu", "relative_intensity": null, "raman_active": false, "kinetic_energy": "O 100%", "motion": "turns AsO₄ groups"}, {"frequency_cm-1": 263, "symmetry": "Eg", "relative_intensity": null, "raman_active": true, "kinetic_energy": "O 68%, As 31%", "motion": "turns AsO₄ groups"}, {"frequency_cm-1": 293, "symmetry": "Au (∥ c)", "relative_intensity": 11, "raman_active": false, "kinetic_energy": "O 82%, As 18%", "motion": "bends AsO₄ groups"}, {"frequency_cm-1": 355, "symmetry": "Ag", "relative_intensity": null, "raman_active": true, "kinetic_energy": "O 100%", "motion": "bends AsO₄ groups"}, {"frequency_cm-1": 366, "symmetry": "Bg", "relative_intensity": null, "raman_active": true, "kinetic_energy": "O 98%", "motion": "bends AsO₄ groups"}, {"frequency_cm-1": 368, "symmetry": "Eu (⊥ c)", "relative_intensity": 40, "raman_active": false, "kinetic_energy": "O 66%, As 33%", "motion": "bends AsO₄ groups"}, {"frequency_cm-1": 411, "symmetry": "Eg", "relative_intensity": null, "raman_active": true, "kinetic_energy": "O 85%", "motion": "bends AsO₄ groups"}, {"frequency_cm-1": 439, "symmetry": "Au (∥ c)", "relative_intensity": 16, "raman_active": false, "kinetic_energy": "O 89%", "motion": "bends AsO₄ groups"}, {"frequency_cm-1": 454, "symmetry": "Bg", "relative_intensity": null, "raman_active": true, "kinetic_energy": "O 90%", "motion": "bends AsO₄ groups"}, {"frequency_cm-1": 456, "symmetry": "Bu", "relative_intensity": null, "raman_active": false, "kinetic_energy": "O 100%", "motion": "bends AsO₄ groups"}, {"frequency_cm-1": 719, "symmetry": "Bg", "relative_intensity": null, "raman_active": true, "kinetic_energy": "O 77%, As 23%", "motion": "stretches As–O antisymmetrically"}, {"frequency_cm-1": 740, "symmetry": "Au (∥ c)", "relative_intensity": 31, "raman_active": false, "kinetic_energy": "O 84%, As 16%", "motion": "stretches As–O antisymmetrically"}, {"frequency_cm-1": 743, "symmetry": "Eu (⊥ c)", "relative_intensity": 100, "raman_active": false, "kinetic_energy": "O 79%, As 21%", "motion": "stretches As–O antisymmetrically"}, {"frequency_cm-1": 752, "symmetry": "Eg", "relative_intensity": null, "raman_active": true, "kinetic_energy": "O 81%, As 19%", "motion": "stretches As–O antisymmetrically"}, {"frequency_cm-1": 801, "symmetry": "Bu", "relative_intensity": null, "raman_active": false, "kinetic_energy": "O 100%", "motion": "stretches As–O symmetrically"}, {"frequency_cm-1": 808, "symmetry": "Ag", "relative_intensity": null, "raman_active": true, "kinetic_energy": "O 100%", "motion": "stretches As–O symmetrically"}]}, "structure": {"origin_choice": 2, "cell": {"a": 5.096, "c": 11.702}, "sites": [["Bi", "4a", 0, 0.25, 0.125], ["As", "4b", 0, 0.25, 0.625], ["O", "16f", 0.14, 0.0044, 0.7023]], "relaxed_in": "r²SCAN", "starting_structure": "a calculated one from the Materials Project"}, "ground_state": {"method": "r²SCAN", "program": "dft", "energy_above_hull_meV_per_atom": 0, "magnetic_order": "none"}, "notes_on_the_results": {"notes": ["The Born charges, as means over directions and each element's atoms, are 5.23 for Bi, 4.29 for As and −2.38 for O. A line's dipole needn't follow from the mean Born charges, since their principal values run from −3.56 to −1.26 for O.", "The remaining notes are on the crystal's structure and ground state.", "Without spin–orbit coupling, a wide gap in r²SCAN of an oxide of Bi is typically within about 10% of the measured edge of absorption."]}, "run_times": {"this_property": ["r²SCAN DFPT Γ-point phonons, permittivity and Born charges with their ground state (12 atoms, 75 k-points, further k-points of its own for the field's response): 19 s on 16 vCPUs (AMD EPYC)."]}}